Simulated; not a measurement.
{"formula": "Mn3Al2Si3O12", "space_group": "Ia-3d", "property": "magnetic ground state among collinear orders", "method": {"name": "r²SCAN+U (U = 1.7 eV on Mn)", "program": "dft", "known_error": "On oxides and halides with a U in our tests, it told rightly whether a magnet has a net moment or is an antiferromagnet in 158 of 184, missed measured ordered moments by 0.3 μB on average, and gave an order to 10 of 11 that really have none. Its competing phases and elements may have used one too. Put on one zero, their energies agreed within 0.13 meV per atom in nine of ten, but about one magnetic run in fifty ended in another state."}, "notes": ["The moments are spins alone, and a site's is that within a sphere whose radius is about 0.4 of its atom's shortest bond.", "In our tests on oxides of divalent Mn or Ni, the gap in r²SCAN with a U was mostly too narrow, by up to 1.8 eV."], "caution": "Some of these results are doubtful; see the notes after them.", "values": {"magnetic_order": "antiferromagnetic", "kind_of_order_is_decided_in_this_method": false, "net_moment_μB_per_formula_unit": 0.0, "site_moments_μB": {"Mn": [4.36, -4.36], "O": [0.04, -0.04, 0.0]}, "list_of_orders": [{"order": "the ground state's order (spins opposed in 2/3 of the Mn–Mn pairs at 3.56 Å, 1/3 at 5.44 Å, 2/3 at 5.81 Å and 2/3 at 6.50 Å)", "energy_meV_per_magnetic_atom": -3.3}, {"order": "spins opposed in 2/3 of the Mn–Mn pairs at 3.56 Å, 1/3 at 5.44 Å, all at 5.81 Å and half at 6.50 Å", "energy_meV_per_magnetic_atom": -3.3}, {"order": "spins opposed in 2/3 of the Mn–Mn pairs at 3.56 Å, 5/12 at 5.44 Å, 2/3 at 5.81 Å and half at 6.50 Å", "energy_meV_per_magnetic_atom": -2.9}, {"order": "spins opposed in 2/3 of the Mn–Mn pairs at 3.56 Å, 1/3 at 5.44 Å, 2/3 at 5.81 Å and 1/3 at 6.50 Å", "energy_meV_per_magnetic_atom": -2.9}, {"order": "parallel spins", "energy_meV_per_magnetic_atom": 0}]}, "structure": {"cell": {"a": 11.623}, "sites": [["Mn", "24c", 0.125, 0, 0.25], ["Al", "16a", 0, 0, 0], ["Si", "24d", 0.375, 0, 0.25], ["O", "96h", 0.0352, 0.0475, 0.6522]], "relaxed_in": "r²SCAN+U (U = 1.7 eV on Mn)", "starting_structure": "a measured one from the Crystallography Open Database"}, "ground_state": {"method": "r²SCAN+U", "program": "dft", "energy_above_hull_meV_per_atom": 0}, "notes_on_the_results": {"notes": ["By their coarse meshes of k-points, the list's energies can be several meV off.", "The magnetic order is undecided, since the lowest states are too close to rank with confidence. One of them has a net moment of 5.0 μB per formula unit, and the values are for another. Spins are opposed in 2/3 of the Mn–Mn pairs at 3.56 Å.", "This is the lowest state found from 21 collinear starts. The list's distances and energies, per Mn, are from rougher runs with fewer k-points, on the structure relaxed from parallel spins. With the full k-points, and relaxed only where that promised a gain, this state lies 3.3 meV per Mn below parallel spins. Relaxing this order promised next to no gain, so its structure is the one to which the parallel start relaxed. The gap depends on the order: in r²SCAN+U and on the same k-points, another state, with a net moment of 5.0 μB per formula unit, has a gap that is 0.10 eV narrower. The list leaves out further states, from −2.9 up."]}}